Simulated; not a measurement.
{"step": "CH3C* → CH2C* + H*", "face": "δ-Ni₂Si(100)", "about": "Part of a network of reactions for the thermal atomic layer deposition of Ni2Si on itself. The slab was cut from the crystal at rev-vdW-DF2's lattice (a = 5.016, b = 3.715, c = 7.040 Å), and is 6.9 Å thick, with its lowest 44% of atoms held and Ni outermost. In rev-vdW-DF2 it had the lowest surface energy, by only 1 to 3%, of 57 endings of 9 low-index faces that aren't polar, each in its smallest cell, at chemical potentials midway between those of the film's equilibria with its two neighbouring solids. In rev-vdW-DF2's tests of this slab with Cl, CO and an adatom, a finer k-mesh than the energies' moved an energy of adsorption by up to 0.007 eV (0.5%), a wider cell (where the site was the same) by 0.009 eV (0.7%), and more held layers by 0.07 eV (5.0%), where the percentages are of those energies' mean size. The film is taken to be this form of the crystal, though it may grow in another, or be amorphous.", "method": "Plane-wave PAW DFT in our DFT code. rev-vdW-DF2 made the structures and vibrations, from starts that learned potentials proposed, and r²SCAN+rVV10, optB88-vdW and RPBE are single points on those structures. optB88-vdW is close kin to rev-vdW-DF2, so their agreement shows little, and RPBE has no dispersion, so it binds large fragments too weakly. A star marks what is adsorbed. Each fragment is alone in its cell on a clean face, where a film that grows is crowded and rough. Energies are electronic, with no zero-point energy unless they say so. The slab is Ni48Si24, with its lowest 32 atoms held, in a cell of 1.05 nm² by 22.5 Å, with a dipole correction. Its k-mesh is 2×2 shifted for structures and 3×3 for energies, which are extrapolated from a Gaussian smearing of 0.2 eV. Each energy had a search for lower electronic states. rev-vdW-DF2's also tested for a magnet, and the other methods have spin only where it found one. Wavenumbers are with the slab held still, so by the reduced mass the stretch of a bond to one of its atoms is too low, by up to about half where that atom is much the lighter. Reactants and products are each at their lowest found, and apart, from runs that aren't among those timed here. Atoms count as bonded within 1.22 times the sum of their covalent radii plus 0.1 Å, and hollows of different stacking aren't told apart.", "search": "The learned potential PET-MAD began 18 scans and 40 guesses with the bonds half made, and refined the lowest, which it also tried at 24 other places. Another learned potential climbed from 32 copies of the lowest tops. DFT tried 1 of the lowest paths, and a lower one may exist. Moves between sites and conformers are taken to be faster than the step. One calculator jumped between all these structures, which is the likely cause of any warning on its trajectory's energy.", "known_errors": ["Against 15 barriers of small molecules on Ru, Rh, Ir and NiAl, derived from measurements (three are those of functionals that match molecular beams, one of them RPBE), the mean absolute error was 0.41 eV (46% of the mean size) in rev-vdW-DF2, 0.50 (55%) in r²SCAN+rVV10, 0.35 (39%) in optB88-vdW and 0.16 (18%) in RPBE. On average rev-vdW-DF2 put the 7 from the gas 0.56 eV (77%) too low, the 5 splittings on the surface 0.29 eV (31%) too low and the 3 recombinations 0.28 eV (22%) too high. In rev-vdW-DF2, 29 differences between them of over 0.2 eV (0.87 on average) were 58% off, and 86% had the right sign. So rev-vdW-DF2 missed our pass mark (0.2 eV and 25%, with differences under 50% off and 85% right in sign). RPBE met it. Trends between faces are barely tested. No measured case had a halogen, a precursor or a large ligand, or was on Mo or a silicide.", "A random 162 steps were searched again on PET-MAD alone, about three times as hard and from another seed. In rev-vdW-DF2 its top was over 0.1 eV lower (about 14% of a typical barrier) in 24, and that much higher in 11. Only 10 of the lower ones were converged saddles that lead to the products, and those were at most 0.5 eV lower.", "As a test of the program alone, VASP made r²SCAN+rVV10 single points on the same structures for 1099 steps of smaller fragments without spin. Its barriers differed from our DFT code's by a mean 0.004 eV (0.6% of their mean size), and by at most 0.03."], "outcome": "The top is a saddle that was converged on DFT's forces, with a negative curvature along its mode. DFT relaxations from its two sides gave the structures before and after it. Those could stop at 0.05 eV/Å, so either may be a shelf and no true minimum.", "top_above_the_reactants_eV": {"rev-vdW-DF2": 0.44, "r²SCAN+rVV10": 0.46, "optB88-vdW": 0.47, "RPBE": 0.5, "range": "0.06 eV, 13% of their mean size (0.03 eV without RPBE)"}, "reaction_energy_eV": {"rev-vdW-DF2": 0.06, "r²SCAN+rVV10": 0.1, "optB88-vdW": 0.08, "RPBE": 0.05, "range": "0.05 eV, of values near zero (0.04 eV without RPBE)", "signs": "agree"}, "rates": {"about": "By transition-state theory, at kT/h over the highest in free energy of the top and the two sides, with no tunnelling, diffusion or count of equivalent paths. Where two fragments meet, a constant is per site, and is to be multiplied by both coverages. The adsorbate's atoms vibrate harmonically on a rigid slab, with imaginary modes and those under 50 cm⁻¹ raised to that, which understates the entropy of what is loosely bound.", "°C": [200, 300, 400], "forward": {"rev-vdW-DF2_zero_point_change_to_the_top_eV": -0.11, "rev-vdW-DF2_prefactor_over_the_top_at_300_°C_per_s": "6.9e+12", "log10_rate_constant_per_s": {"rev-vdW-DF2": [9.3, 10.0, 10.4], "r²SCAN+rVV10": [9.1, 9.8, 10.3], "optB88-vdW": [8.9, 9.7, 10.2], "RPBE": [8.6, 9.4, 10.0], "range": [0.7, 0.6, 0.4], "range_without_RPBE": [0.4, 0.3, 0.2]}}, "backward": {"rev-vdW-DF2_zero_point_change_to_the_top_eV": 0.01, "rev-vdW-DF2_prefactor_over_the_top_at_300_°C_per_s": "5.0e+12", "log10_rate_constant_per_s": {"rev-vdW-DF2": [8.5, 9.2, 9.8], "r²SCAN+rVV10": [8.7, 9.4, 9.9], "optB88-vdW": [8.3, 9.1, 9.7], "RPBE": [7.7, 8.6, 9.2], "range": [1.0, 0.8, 0.7], "range_without_RPBE": [0.4, 0.3, 0.2]}}}, "in_rev-vdW-DF2": {"apart": {"CH3C*": "C to 3 Ni and 1 Si; C to 1 Ni", "CH2C*": "C to 3 Ni and 1 Si; C to 1 Ni", "H*": "H to 2 Ni"}, "along_the_path": {"before": {"eV_against_the_top_on_the_structures_mesh": -0.44, "parting_C2–H3_Å": 1.16, "bonded": "C to 3 Ni and 1 Si; C to 1 Ni"}, "top": {"eV_against_the_top_on_the_structures_mesh": 0.0, "parting_C2–H3_Å": 1.81, "bonded": "C to 3 Ni and 1 Si; C to 1 Ni; H to 1 Ni"}, "after": {"eV_against_the_top_on_the_structures_mesh": -0.08, "parting_C2–H3_Å": 2.6, "bonded": "C to 3 Ni and 1 Si; C to 1 Ni; H to 1 Ni"}}, "at_the_top": {"bonds_to_the_slab_Å": {"C1–Ni(s)": [1.89, 1.99, 2.1], "C1–Si(s)": [1.9], "C2–Ni(s)": [2.03], "H3–Ni(s)": [1.49]}, "own_bonds_Å": {"C1–C2": 1.43, "C2–H4": 1.09, "C2–H5": 1.09}, "bader_charge_e": -1.01, "bader_charges_e": {"C1": -0.99, "C2": -0.06, "H3": -0.07, "H4": 0.06, "H5": 0.06}, "work_function_eV": {"clean": 4.95, "with_it": 4.58}, "d_band_centre_of_the_bonded_atoms_when_clean_eV": -1.52, "largest_move_of_a_slab_atom_Å": 0.29, "wavenumbers_cm-1": "566i 151 293 319 409 433 545 816 993 1012 1199 1413 1886 2995 3067", "structure_Å": "C1 0.00 0.00 0.53; C2 0.34 -0.68 1.74; H3 1.53 -2.03 1.47; H4 -0.41 -1.34 2.20; H5 0.99 -0.17 2.46; Ni(s) -0.76 -0.85 -1.23; Si(s) 0.90 0.91 -0.87; Ni(s) -1.43 1.14 0.03; Ni(s) 1.29 -1.46 0.11"}}, "run_times": ["a search for a fragment's poses with the learned potential PET-MAD (77 atoms): 143 s on 16 vCPUs (AMD EPYC).", "a search for a step's saddles with the learned potential PET-MAD (77 atoms): 593 s on 16 vCPUs (AMD EPYC).", "rev-vdW-DF2 search for a saddle and its ends in our DFT code, with the learned potential PET-MAD choosing the steps (77 atoms): 237 s on 16 vCPUs (AMD EPYC).", "rev-vdW-DF2 relaxation of a slab in our DFT code (72 atoms): 23 s on 16 vCPUs (AMD EPYC).", "rev-vdW-DF2 single point on a slab in our DFT code, with a search for lower electronic states, 3 runs (72 to 77 atoms): 21 to 297 s each on 16 vCPUs (AMD EPYC).", "r²SCAN+rVV10 single point on a slab in our DFT code, with a search for lower electronic states, 2 runs (72 to 77 atoms): 89 to 215 s each on 16 vCPUs (AMD EPYC).", "optB88-vdW single point on a slab in our DFT code, with a search for lower electronic states, 2 runs (72 to 77 atoms): 32 to 52 s each on 16 vCPUs (AMD EPYC).", "RPBE single point on a slab in our DFT code, with a search for lower electronic states, 2 runs (72 to 77 atoms): 26 to 50 s each on 16 vCPUs (AMD EPYC).", "searches for saddles and their ends with a learned potential, and not DFT (77 atoms): 26 s on one shared H100.", "rev-vdW-DF2 force constants of an adsorbate by finite differences in our DFT code (77 atoms): 424 s on 16 vCPUs (AMD EPYC)."]}